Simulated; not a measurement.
{"series": "MoF* → Mo* + F* on Mo₃Si(110)", "what_changes": "the layer that covers the face", "about": "These values are gathered from the members' own records, and the series may have further members that aren't given here. A pair of members is compared in the methods that have both. The methods disagree on it if two put it in opposite orders, each by more than any stated margin, and it's otherwise too close to tell if one is within that margin. Signs are counted likewise. A percentage is null where the mean size is within the margin. Agreement between methods doesn't show that they're right.", "quantities": [{"quantity": "the top above the reactants, in eV", "methods_and_checks": ["Plane-wave PAW DFT. rev-vdW-DF2 made the structures and vibrations, from starts that learned potentials proposed, and r²SCAN+rVV10, optB88-vdW and RPBE are single points on those structures. optB88-vdW is close kin to rev-vdW-DF2, so their agreement shows little. RPBE has no dispersion, so it binds large fragments too weakly, to the slab and to each other. A star marks what is adsorbed. Energies are electronic, with no zero-point energy unless they say so. PET-MAD ran with D3 dispersion. A covered cell keeps its whole layer, and no barrier to getting through that is counted. Against 15 barriers of small molecules on Ru, Rh, Ir and NiAl, derived from measurements (three are those of functionals that match molecular beams, one of them RPBE), the mean absolute error was 0.41 eV (46% of the mean size) in rev-vdW-DF2, 0.50 (55%) in r²SCAN+rVV10, 0.35 (39%) in optB88-vdW and 0.16 (18%) in RPBE. On average rev-vdW-DF2 put the 7 from the gas 0.56 eV (77%) too low, the 5 splittings on the surface 0.29 eV (31%) too low and the 3 recombinations 0.28 eV (22%) too high. In rev-vdW-DF2, 29 differences between them of over 0.2 eV (0.87 on average) were 58% off, and 86% had the right sign. So rev-vdW-DF2 missed our pass mark (0.2 eV and 25%, with differences under 50% off and 85% right in sign). RPBE met it. Trends between faces are barely tested. No measured case had a halogen, a precursor or a large ligand, or was on Mo or a silicide. That check is of clean faces. Among spectators only two values were checked, water's binding among O on Ru and CO's barrier to burning among O on Rh (with 0.44 of a layer, against the measured 0.5), and the mean absolute error was 0.18 eV (20% of the mean size) in rev-vdW-DF2, 0.33 (37%) in r²SCAN+rVV10, 0.18 (21%) in optB88-vdW and 0.27 (30%) in RPBE. These are too few for a pass."], "members": [{"member": "none", "rev-vdW-DF2": 1.07, "r²SCAN+rVV10": 1.11, "optB88-vdW": 1.01, "RPBE": 1.1}, {"member": "F*, 8 in the cell, or 5.9 a nm²", "note": "Its own record lists doubts. ", "rev-vdW-DF2": 1.07, "r²SCAN+rVV10": 1.03, "optB88-vdW": 1.05, "RPBE": 1.31}, {"member": "Si*, 20 in the cell, or 14.8 a nm²", "note": "Its own record lists doubts. ", "r²SCAN+rVV10": 0.92, "optB88-vdW": 0.78, "RPBE": 1.01}]}]}